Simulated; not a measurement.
{"formula": "AlPSe4", "space_group": "P-42c", "property": "Pockels effect", "method": {"name": "r²SCAN perturbation theory for χ⁽²⁾, the Raman tensors and the Born charges, and r²SCAN+rVV10 finite displacements for the vibrations at Γ, in a clamped cell at 0 K and at low optical frequency", "program": "The DFT code, with our own scripts for combining those by Veithen, Gonze and Ghosez's formula", "known_error": "In our tests on ten bulk crystals with gaps over 1.5 eV in r²SCAN, a main entry was typically 16% from the measured one and 0.6 to 1.3 times it, but three or four times off against films of AlN and GaN, and other entries were rougher."}, "notes": ["r is in Voigt's notation, with x, y and z along a, b and c. Symmetry gives the entries that aren't listed, and all change sign in the inverted crystal.", "Each largest value is over all polarisations of the light and directions of the field. The field's sense, which isn't given, is the one that makes r positive, and its parts' signs follow that.", "A field E changes the refractive index n by −n³rE/2.", "The remaining notes are on the crystal's structure and ground state.", "The gap in r²SCAN+rVV10 is typically 20 to 30% too narrow, by our tests."], "values": {"largest_r_pm_per_V": 5.72, "largest_n3r_pm_per_V": 72.1, "largest_n3r_over_the_permittivity_along_the_field_pm_per_V": 10.4, "of_the_largest_r": {"light_polarised": "at θ = 51° from z and φ = 45° from x", "field": "at θ = 62° from z and φ = 45° from x", "electrons_part_pm_per_V": 4.45, "ions_part_pm_per_V": 1.27, "clamped_permittivity_along_the_field": 6.96, "vibrations_that_give_most": [{"frequency_cm-1": 117, "part_pm_per_V": 0.6, "kinetic_energy": "88% on Se"}, {"frequency_cm-1": 47, "part_pm_per_V": 0.48, "kinetic_energy": "99% on Se"}]}, "r_pm_per_V": {"r41": -5.18, "r63": -4.38}, "electrons_parts_pm_per_V": {"r41": -3.86, "r63": -3.94}, "ions_parts_pm_per_V": {"r41": -1.33, "r63": -0.44}, "refractive_indices_for_light_polarised": {"across c": 2.318, "along c": 2.343}}, "structure": {"cell": {"a": 6.046, "c": 9.042}, "sites": [["Al", "2a", 0, 0, 0.25], ["P", "2b", 0.5, 0, 0.25], ["Se", "8n", 0.2048, 0.271, 0.6134]], "relaxed_in": "r²SCAN+rVV10", "starting_structure": "a guess, made by putting other elements into another crystal's structure, and relaxing or resizing it with learned potentials"}, "ground_state": {"method": "r²SCAN+rVV10", "program": "dft", "energy_above_hull_meV_per_atom": 0, "magnetic_order": "none"}, "notes_on_the_results": {"notes": ["The electrons' response keeps r²SCAN's own gap, which is about 1.8 eV on its k-mesh, though a mesh can miss the band edges. The cell is clamped, as above its acoustic resonances, so the part that a piezoelectric strain adds is left out.", "The product n³r is largest for about the same light and field as r.", "The ratio of n³r to the clamped permittivity along the field is largest for about the same light and field as r."]}, "run_times": {"this_property": ["r²SCAN DFPT Raman tensors and χ⁽²⁾ with their ground state (12 atoms, 48 k-points, further k-points of its own for the field's response): 33 s on 16 vCPUs (AMD EPYC).", "r²SCAN+rVV10 finite-difference Γ-point phonons with their ground state (12 atoms, 75 k-points): 62 s on 16 vCPUs (AMD EPYC).", "r²SCAN DFPT permittivity and Born charges with their ground state (12 atoms, 75 k-points, further k-points of its own for the field's response): 15 s on 16 vCPUs (AMD EPYC).", "Together these used 29 vCPU-minutes."]}}